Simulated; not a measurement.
{"formula": "CsPO2S", "space_group": "P-1", "property": "Bader charges", "method": {"name": "r²SCAN+rVV10, with Bader's analysis of the density", "program": "our DFT code", "known_error": "In our tests on over 100 crystals, our DFT code's and VASP's mean charges of an element differed by 0.01 e in the median, and by about 0.3 e at most, in perchlorates, where our DFT code's match a calculation with all the electrons."}, "notes": ["Sites are numbered by element in the order of the structure's list, and are given only where an element's atoms differ by 0.05 e or more.", "A Bader charge is not an oxidation state: in a salt it's usually smaller, and in an alloy it also counts how the atoms share the space.", "Our own script averages the atoms' charges, and gives any maximum of the density on a bond between two like atoms of a non-metal or metalloid to those atoms.", "The remaining notes are on the crystal's structure and ground state.", "The gap in r²SCAN+rVV10 is typically 20 to 30% too narrow, by our tests."], "structure": {"cell": {"a": 7.616, "b": 7.843, "c": 8.548, "alpha": 83.96, "beta": 65.77, "gamma": 76.32}, "sites": [["Cs", "2i", 0.1475, 0.168, 0.129], ["Cs", "2i", 0.3387, 0.6368, 0.3411], ["P", "2i", 0.2129, 0.197, 0.5832], ["P", "2i", 0.4232, 0.9065, 0.7322], ["O", "2i", 0.0845, 0.1873, 0.4945], ["O", "2i", 0.2425, 0.0073, 0.6792], ["O", "2i", 0.4369, 0.2001, 0.4456], ["O", "2i", 0.4799, 0.965, 0.2368], ["S", "2i", 0.1388, 0.3915, 0.7403], ["S", "2i", 0.3218, 0.7359, 0.9126]], "relaxed_in": "r²SCAN+rVV10", "starting_structure": "a calculated one from the Materials Project"}, "values": {"mean_charges_e": {"Cs": 0.88, "P": 3.37, "O": -1.57, "S": -1.1}, "charges_of_unlike_sites_e": {"O1": -1.54, "O2": -1.6, "O3": -1.61, "O4": -1.54}, "mean_basin_volumes_Å3": {"Cs": 37.9, "P": 4.5, "O": 16.7, "S": 36.7}}, "ground_state": {"method": "r²SCAN+rVV10", "program": "our DFT code", "energy_above_hull_meV_per_atom": 15, "magnetic_order": "none"}, "run_times": {"this_property": ["Our DFT code, r²SCAN+rVV10 single point with Bader charges (20 atoms, 120 k-points): 23 s on 16 vCPUs (AMD EPYC)."]}}